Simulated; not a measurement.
{"formula": "Y6Pd2Si", "space_group": "P-62m", "property": "plasma frequency and Fermi velocity", "method": {"name": "r²SCAN", "program": "The DFT code and BoltzTraP2 26.3.1", "known_error": "In our tests on 28 metals, its plasma frequencies missed the measured ones by 13% in the median and were mostly too high, most of all in the magnets Fe and FeSn, at 1.7 and 2.6 times the measured."}, "notes": ["BoltzTraP2 interpolated the bands from 114 irreducible k-points. The sums over the Fermi surface are at 300 K, without spin–orbit coupling. The plasma frequency is Drude's, unscreened. All electrons are taken to have one mean free path λ, which isn't calculated. Correlations that make electrons heavier are left out.", "These are the figures of the magnetic order that is given, and can change much with that order.", "The remaining notes are on the crystal's structure and ground state.", "r²SCAN can give a metal moments that are too large, or that the real one lacks, and can choose the wrong order."], "values": {"plasma_frequency_eV": 1.32, "rms_fermi_velocity_1e5_m_per_s": 1.91, "resistivity_times_mean_free_path_1e-16_ohm_m2": 58.5, "lowest_plasma_frequency_eV": 1.28, "highest_plasma_frequency_eV": 1.41, "resistivity_times_mean_free_path_along_best_axis_1e-16_ohm_m2": 46.3, "resistivity_times_mean_free_path_along_worst_axis_1e-16_ohm_m2": 67.3}, "structure": {"cell": {"a": 7.776, "c": 4.393}, "sites": [["Y", "3f", 0.2626, 0, 0], ["Y", "3g", 0.6024, 0, 0.5], ["Pd", "2c", "1/3", "2/3", 0], ["Si", "1b", 0, 0, 0.5]], "relaxed_in": "r²SCAN", "starting_structure": "a calculated one from the Open Quantum Materials Database"}, "ground_state": {"method": "r²SCAN", "program": "dft", "energy_above_hull_meV_per_atom": 98, "magnetic_order": "antiferromagnetic"}, "notes_on_the_results": {"notes": ["The plasma frequency is 1.28 eV in the ab plane and 1.41 along c, with a root mean square of 1.32. On their own k-mesh, these sums have 0.47 states per eV and atom at the Fermi level.", "The resistivity times λ is 67.3 × 10⁻¹⁶ Ω m² in the ab plane and 46.3 along c, with a harmonic mean of 58.5."]}, "run_times": {"this_property": ["r²SCAN single point with band energies, 5 runs (18 atoms, 294 k-points, spin-polarised): from 72 s (bands at 60 k-points) to 5.1 min (bands at 320 k-points) on 16 vCPUs, summing to 13 min.", "BoltzTraP2, band interpolation and Boltzmann transport, 3 runs (18 atoms, 24 bands): from 3 s (60 irreducible k-points) to 16 s (114 irreducible k-points) on 4 vCPUs (Intel Xeon), summing to 24 s.", "Together these used 3.6 vCPU-hours."]}}